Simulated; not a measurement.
{"material": "amorphous SiO₂/largely crystalline HfO₂ with an oxide layer of 75% Lu and 25% Sc", "family": "dipole layers between amorphous silica and largely crystalline hafnia", "design": {"dopant": "Sc", "codopant": "Lu", "share": 75}, "added_cations_1e14_per_cm2": {"Lu": 5.44, "Sc": 1.81}, "method": "Learned potentials made this structure. NEP89 quenched the two films, and PET-MAD relaxed them, and then, with every mass set to 25 u, melted the middle of the stack at 5000 K, held it at 3200 K for 4.5 ps, cooled it to 1400 K in 9 ps and then to 100 K, and relaxed it. r²SCAN at 500 eV (PAW, Γ point, dipole correction) then relaxed it for up to 12 steps, towards 0.12 eV/Å. Atoms tagged 0 stayed where the potentials put them, and those tagged 2 moved as one body. The undoped stacks' and crystalline oxides' values were calculated beforehand in the DFT code, with the same PAW files. A threshold shift is the vacuum step of a blank, which is the same stack with a layer of HfO₂, less this stack's.", "check_against_measurements": "This method missed its check: for six elements, differences between mean shifts were 0.32 V off, where 0.25 was allowed and predicting no change gives 0.44. That supports a large change's direction, and not its size. The other quantities are unchecked. No measured shift was compared for Lu. Measured with Sc alone, in other stacks: −0.05 V for a whole film of its oxide, with fixed charge taken out (Adachi et al., ECS Transactions 11(4), 157, 2007).", "limits": "There is no silicon channel, gate metal or fixed charge, and the layer was put at the interface by hand. The potentials have no explicit long-range electrostatics. PET-MAD's energies favour large dipoles more than r²SCAN's do, so it probably exaggerates differences between layers. The slab's free faces can set its gap. The melt's height is fixed by an assumed volume for each oxide, which the added thickness mostly repeats.", "note": "This is one small glass. Its step scatters from glass to glass by 0.6 to 1.2 V, depending on the layer, so only the mean of many is a prediction. A state's shares are as the DFT code divides it among the atoms, and another division would give other shares.", "zero_of_the_shifts": "The blank only adds HfO₂ to HfO₂, which should shift nothing, yet its vacuum step lies 0.26 ± 0.05 V from that of the stack with no layer, for an unknown cause. So the zero of these shifts is unsure by about that much, and those from the blank were mostly more negative than the measured ones. This layer's mean shift is negative from the blank and positive from the stack with no layer, so the calculation doesn't show which way it moves a threshold.", "threshold_shift_of_all_cells_V": {"mean": -0.256, "standard_error": 0.078, "cells": 124, "mean_from_the_stack_with_no_layer": 0.012}, "r2SCAN": {"vacuum_step_hafnia_less_silica_eV": -0.951, "slab_gap_eV": 3.724, "highest_filled_state_shares": {"O": 0.96, "Si": 0.0, "Hf": 0.04, "Lu": 0.0, "Sc": 0.0}, "lowest_empty_state_shares": {"O": 0.41, "Si": 0.01, "Hf": 0.33, "Lu": 0.04, "Sc": 0.2}, "threshold_shift_V": -0.22, "largest_force_left_eV_per_angstrom": 0.499, "dopants": {"Lu": {"effective_coordination_number": 5.37, "oxygen_bond_angstrom": 2.215, "share_of_its_oxygens_on_Si": 0.57, "share_of_its_oxygens_on_Hf": 0.38}, "Sc": {"effective_coordination_number": 4.91, "oxygen_bond_angstrom": 2.085, "share_of_its_oxygens_on_Si": 0.5, "share_of_its_oxygens_on_Hf": 0.4}}, "Si_O_Si_bridges": 41, "oxygens_on_one_Si": 14, "O_O_bonds": 0}, "structure_from_the_learned_potentials": {"cell_angstrom": [10.5, 10.5, 29.0], "elements": "O O O O O Si Si O O O O O O O Si O O Si O O O Si Si Si Si O O Si O O O Si O Si O O O O O O O Si O O O Si O Si O O Si Si O O Si O Si O O Si Si O O O Si O Si O O Si O Si Hf Hf Hf Hf Hf O O O O Hf O O Hf O Hf Hf Hf O O O O Hf O Hf O O O O O O O O O O O O O O O Hf Hf O Hf O Hf O O O Hf O Hf O O O O Hf O Hf O Hf Hf Hf O O O O O O O O O Hf O O Lu O O Lu O O Lu O O Sc O O Sc Lu Lu O O Lu", "tags": "11101111001111100001111010001011000001101101100001000001001011000110000121212121212221212211122211122221221121121221221211112211111121221221221111111111111111111111", "positions_angstrom": [[1.966, 2.25, 11.582], [2.418, 8.344, 10.748], [2.247, 4.722, 10.013], [6.349, 4.383, 5.761], [7.014, 8.966, 9.318], [4.979, 10.492, 13.12], [1.429, 8.425, 12.029], [5.234, 8.912, 13.185], [3.03, 7.819, 6.114], [0.044, 4.913, 8.492], [10.31, 0.322, 9.926], [7.567, 5.081, 11.073], [8.444, 9.918, 11.559], [3.776, 8.488, 17.963], [3.036, 1.276, 10.871], [4.617, 9.996, 6.282], [5.6, 1.878, 5.768], [1.66, 4.864, 8.548], [2.139, 3.711, 7.516], [2.292, 8.45, 13.41], [7.364, 7.551, 11.493], [6.199, 2.401, 11.876], [2.492, 9.189, 9.359], [7.954, 4.515, 6.026], [6.472, 6.27, 10.95], [3.749, 8.804, 8.462], [10.024, 2.492, 7.447], [2.183, 3.877, 5.895], [3.93, 0.416, 11.917], [4.959, 3.397, 7.841], [8.786, 9.817, 14.514], [8.602, 3.874, 11.307], [3.728, 3.622, 5.465], [8.817, 10.15, 6.162], [9.662, 0.844, 5.43], [1.021, 2.878, 5.3], [1.15, 9.013, 8.46], [2.234, 5.533, 13.206], [6.292, 6.505, 9.337], [2.187, 6.271, 7.953], [6.338, 2.432, 10.234], [4.79, 4.948, 16.332], [5.723, 0.973, 8.24], [9.45, 8.383, 9.813], [2.493, 0.234, 9.78], [6.803, 7.678, 8.312], [1.872, 5.429, 5.486], [10.202, 9.527, 8.944], [5.679, 7.827, 7.144], [3.728, 3.274, 20.008], [5.149, 3.364, 6.213], [10.038, 2.383, 5.819], [9.385, 9.998, 7.663], [8.171, 4.303, 7.641], [5.798, 0.552, 6.658], [3.886, 2.304, 9.921], [9.48, 3.697, 8.389], [8.848, 3.365, 5.279], [9.682, 1.481, 12.293], [4.233, 8.568, 6.948], [8.029, 8.69, 10.575], [9.055, 3.226, 9.887], [7.244, 10.468, 6.278], [8.555, 5.945, 5.509], [9.135, 7.288, 6.228], [0.235, 7.404, 11.956], [5.241, 2.303, 9.026], [8.223, 7.359, 7.587], [0.26, 7.228, 6.406], [1.817, 6.752, 6.442], [8.934, 8.699, 5.427], [9.902, 0.151, 11.462], [0.985, 1.337, 23.284], [7.87, 0.0, 18.292], [3.579, 3.087, 22.2], [7.996, 7.358, 18.61], [8.827, 6.587, 22.176], [1.184, 10.35, 19.241], [2.463, 4.836, 21.904], [4.262, 5.002, 17.906], [7.708, 4.838, 21.892], [2.739, 10.148, 18.136], [4.95, 3.091, 23.673], [7.392, 10.082, 23.71], [6.244, 1.336, 23.296], [10.494, 4.284, 14.87], [3.58, 6.589, 22.197], [4.886, 8.196, 19.541], [8.825, 10.087, 22.175], [2.136, 3.085, 23.721], [6.242, 3.19, 19.58], [8.844, 10.392, 20.0], [0.06, 7.734, 15.06], [6.244, 4.837, 23.293], [10.194, 3.087, 23.651], [0.989, 4.835, 23.286], [3.962, 3.604, 15.986], [7.688, 2.935, 12.334], [9.099, 2.995, 20.076], [4.989, 1.343, 21.714], [4.99, 8.337, 21.713], [7.393, 6.587, 23.707], [2.135, 6.588, 23.713], [3.53, 1.559, 17.998], [7.709, 8.336, 21.889], [10.236, 1.34, 21.695], [2.355, 2.883, 14.046], [6.359, 4.789, 16.153], [10.237, 8.341, 21.696], [6.194, 0.909, 18.111], [1.328, 5.19, 18.434], [6.246, 8.335, 23.291], [8.69, 7.984, 15.366], [7.392, 3.088, 23.709], [0.988, 8.338, 23.284], [1.559, 2.936, 16.687], [3.578, 10.09, 22.196], [4.948, 10.09, 23.668], [6.295, 6.479, 19.042], [2.134, 10.088, 23.717], [10.139, 2.485, 16.312], [3.93, 6.534, 20.15], [5.271, 4.877, 19.693], [2.035, 10.376, 16.225], [10.195, 6.588, 23.651], [4.949, 6.589, 23.673], [4.056, 10.155, 19.956], [5.016, 1.617, 19.525], [9.118, 6.338, 19.857], [2.53, 3.65, 18.34], [9.359, 4.092, 17.427], [10.147, 4.572, 19.393], [8.826, 3.088, 22.176], [10.383, 1.266, 19.672], [2.461, 1.34, 21.901], [10.237, 4.836, 21.698], [0.062, 1.348, 14.657], [2.464, 8.341, 21.903], [4.987, 4.842, 21.713], [8.522, 8.932, 17.21], [10.193, 10.093, 23.65], [7.708, 1.337, 21.898], [8.317, 2.681, 15.248], [8.275, 4.755, 15.768], [6.778, 8.929, 19.132], [8.332, 6.498, 16.862], [0.786, 9.729, 14.634], [8.406, 6.214, 14.313], [0.653, 9.91, 12.253], [2.184, 4.633, 15.15], [5.079, 6.078, 11.779], [4.954, 3.21, 12.387], [4.091, 7.184, 13.439], [1.051, 2.899, 19.459], [9.94, 4.236, 12.149], [0.631, 2.709, 13.105], [6.35, 0.92, 12.676], [4.57, 0.556, 14.544], [8.343, 1.193, 13.853], [3.244, 1.652, 15.606], [3.241, 4.251, 11.728], [4.103, 6.059, 15.344], [9.509, 1.196, 17.73], [10.385, 5.967, 13.339]]}, "structure_after_r2SCAN": {"cell_angstrom": [10.5, 10.5, 29.0], "elements": "O O O O O Si Si O O O O O O O Si O O Si O O O Si Si Si Si O O Si O O O Si O Si O O O O O O O Si O O O Si O Si O O Si Si O O Si O Si O O Si Si O O O Si O Si O O Si O Si Hf Hf Hf Hf Hf O O O O Hf O O Hf O Hf Hf Hf O O O O Hf O Hf O O O O O O O O O O O O O O O Hf Hf O Hf O Hf O O O Hf O Hf O O O O Hf O Hf O Hf Hf Hf O O O O O O O O O Hf O O Lu O O Lu O O Lu O O Sc O O Sc Lu Lu O O Lu", "tags": "11101111001111100001111010001011000001101101100001000001001011000110000121212121212221212211122211122221221121121221221211112211111121221221221111111111111111111111", "positions_angstrom": [[1.95, 2.262, 11.504], [2.546, 8.413, 10.727], [2.247, 4.714, 10.023], [6.349, 4.383, 5.761], [7.006, 8.973, 9.32], [5.033, 10.565, 13.006], [1.554, 8.503, 11.993], [5.333, 9.003, 13.084], [3.03, 7.819, 6.114], [0.044, 4.913, 8.492], [10.306, 0.316, 9.945], [7.649, 5.109, 11.039], [8.494, 9.914, 11.588], [4.492, 8.561, 17.735], [3.027, 1.301, 10.815], [4.617, 9.996, 6.282], [5.6, 1.878, 5.768], [1.66, 4.864, 8.548], [2.139, 3.711, 7.516], [2.454, 8.578, 13.352], [7.39, 7.568, 11.483], [6.263, 2.477, 11.752], [2.501, 9.226, 9.33], [7.954, 4.515, 6.026], [6.536, 6.277, 10.926], [3.749, 8.804, 8.462], [10.024, 2.492, 7.447], [2.183, 3.877, 5.895], [3.859, 0.442, 11.918], [4.959, 3.397, 7.841], [8.966, 9.931, 14.502], [8.679, 3.905, 11.281], [3.728, 3.622, 5.465], [8.817, 10.15, 6.162], [9.662, 0.844, 5.43], [1.021, 2.878, 5.3], [1.15, 9.013, 8.46], [2.402, 5.844, 13.226], [6.314, 6.496, 9.324], [2.187, 6.271, 7.953], [6.412, 2.546, 10.128], [5.151, 4.888, 16.071], [5.723, 0.973, 8.24], [9.438, 8.384, 9.795], [2.495, 0.282, 9.701], [6.803, 7.678, 8.312], [1.872, 5.429, 5.486], [10.202, 9.527, 8.944], [5.679, 7.827, 7.144], [4.331, 3.32, 19.79], [5.149, 3.364, 6.213], [10.038, 2.383, 5.819], [9.385, 9.998, 7.663], [8.171, 4.303, 7.641], [5.798, 0.552, 6.658], [3.944, 2.302, 9.927], [9.48, 3.697, 8.389], [8.848, 3.365, 5.279], [9.748, 1.44, 12.427], [4.233, 8.568, 6.948], [8.04, 8.716, 10.569], [9.101, 3.202, 9.884], [7.244, 10.468, 6.278], [8.555, 5.945, 5.509], [9.135, 7.288, 6.228], [0.366, 7.485, 11.837], [5.265, 2.318, 9.002], [8.223, 7.359, 7.587], [0.26, 7.228, 6.406], [1.817, 6.752, 6.442], [8.934, 8.699, 5.427], [9.958, 0.155, 11.502], [1.651, 1.402, 23.081], [8.499, -0.036, 18.15], [4.246, 3.152, 21.996], [8.582, 7.338, 18.423], [9.494, 6.652, 21.972], [1.862, 10.457, 19.058], [3.13, 4.901, 21.7], [4.896, 4.986, 17.69], [8.374, 4.903, 21.688], [3.388, 10.195, 17.906], [5.617, 3.156, 23.469], [8.059, 10.146, 23.506], [6.911, 1.4, 23.092], [10.71, 4.336, 14.769], [4.247, 6.654, 21.993], [5.517, 8.23, 19.359], [9.492, 10.152, 21.972], [2.803, 3.15, 23.517], [6.842, 3.229, 19.349], [9.51, 10.456, 19.825], [0.272, 7.698, 14.908], [6.911, 4.902, 23.089], [10.861, 3.152, 23.448], [1.656, 4.899, 23.083], [4.087, 3.655, 15.891], [7.752, 2.945, 12.27], [9.744, 3.073, 19.836], [5.656, 1.408, 21.51], [5.656, 8.402, 21.509], [8.06, 6.652, 23.504], [2.802, 6.652, 23.509], [4.1, 1.606, 17.768], [8.376, 8.401, 21.685], [10.903, 1.405, 21.491], [2.552, 3.323, 13.761], [6.648, 4.545, 15.672], [10.904, 8.406, 21.493], [6.838, 0.896, 17.965], [1.904, 5.136, 17.766], [6.913, 8.399, 23.088], [8.915, 8.011, 15.206], [8.059, 3.153, 23.506], [1.655, 8.403, 23.08], [1.865, 2.866, 16.59], [4.244, 10.155, 21.992], [5.615, 10.155, 23.464], [6.918, 6.505, 19.0], [2.801, 10.152, 23.513], [10.482, 2.477, 16.137], [4.516, 6.586, 19.931], [5.855, 4.895, 19.497], [2.514, 10.259, 16.091], [10.862, 6.653, 23.447], [5.615, 6.654, 23.469], [4.699, 10.205, 19.763], [5.62, 1.654, 19.309], [9.819, 6.356, 19.565], [3.169, 3.606, 18.054], [9.733, 4.14, 17.237], [10.767, 4.594, 19.059], [9.492, 3.153, 21.973], [11.042, 1.348, 19.473], [3.128, 1.404, 21.698], [10.904, 4.9, 21.495], [0.94, 1.393, 14.616], [3.13, 8.406, 21.699], [5.654, 4.907, 21.51], [9.166, 8.876, 17.06], [10.859, 10.158, 23.446], [8.375, 1.401, 21.694], [8.728, 2.589, 15.009], [8.599, 4.757, 15.56], [7.431, 8.925, 18.982], [8.442, 6.506, 16.632], [1.094, 9.702, 14.66], [8.658, 6.237, 14.144], [0.748, 9.947, 12.237], [2.325, 4.888, 15.245], [5.146, 6.083, 11.75], [5.043, 3.267, 12.32], [4.223, 7.231, 13.373], [1.692, 3.032, 19.289], [10.022, 4.26, 12.102], [0.751, 2.765, 13.053], [6.37, 0.94, 12.418], [4.804, 0.734, 14.429], [8.196, 1.146, 13.713], [3.174, 1.757, 15.193], [3.289, 4.319, 11.794], [4.427, 6.08, 15.218], [10.079, 1.19, 17.57], [10.631, 6.023, 13.196]]}, "run_times": ["melt and quench of 2 cells with the learned potential PET-MAD, 64 runs (164 atoms): 2,024 to 5,140 s each on 4 vCPUs (AMD EPYC, Intel Xeon).", "r²SCAN relaxation, 128 runs (164 atoms): 130 to 1,020 s each on 16 vCPUs (AMD EPYC, Intel Xeon).", "HSE06 single point, 4 runs (164 atoms): 425 to 596 s each on 16 vCPUs (AMD EPYC)."]}